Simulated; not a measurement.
{"material": "WN on ZnO(0001)", "family": "contacts to zinc oxide and gallium oxide", "design": {"semiconductor": "ZnO", "face": "(0001)", "contact": "WN"}, "name": "WN on ZnO(0001)", "semiconductor": "ZnO", "semiconductor_face": "(0001)", "contact": "WN", "contact_structure": "WC type", "contact_space_group": "P-6m2", "spin": "none, so any magnetic order is left out", "terminating_element": null, "segregated_element": null, "method": "Periodic cells of alternating semiconductor and contact, each with two interfaces and its own orientation of the contact, which takes the strain. The learned potential PET-MAD chose each cell's endings and arrangement. Our DFT code then relaxed all but the semiconductor's middle in r²SCAN (PAW, 480 eV). A barrier joins r²SCAN's Fermi level to the bulk's HSE06 band edges through the electrostatic potential in that middle, with spin–orbit coupling in the valence edge. It is the named face's, and the interface energy is the mean of that face's and the opposite one's. The interface energy is against the bulk semiconductor and the strained contact, whose strain energy is the learned potential's, at the chemical potentials given, which are in the middle of any range that is left free, and against the pure element for any added atoms. That with no reservoir has each cell at the potentials that favour it least, of those that the two crystals allow. A relaxation has settled once its forces are under 0.12 eV/Å and the next step promises under 0.03 eV, or once they are under 0.35 eV/Å and two steps have gained under 0.03 eV.", "check_against_measurements": {"summary": "This method failed its comparison with measurements on such contacts. Against published electron barriers of 28 contacts on ZnO and β-Ga₂O₃, it was 0.57 eV off (root mean square), and 0.28 eV too low on average. The difference between two contacts was 0.75 eV off, which is worse than the 0.25 eV of predicting none, as it makes barriers vary with the metal far more than measured ones do. Compounds and interface energies are unchecked. That comparison came before the search was made to favour stoichiometric faces, and a rerun of most of its cases was still worse than predicting none. The calculated gaps of ZnO and β-Ga₂O₃ are only 2.50 and 4.19 eV, against a measured 3.35 (as quoted in Allen's thesis, University of Canterbury, 2008) and 4.88 (as quoted by Mock et al., Physical Review B 96, 245205, 2017), so hole barriers are probably too low. So these values are this method's, and aren't known to be a real contact's.", "properties": {}}, "notes": ["on this polar face the barrier is rough, as the potential's slope in the semiconductor's middle is followed in a straight line to the face", "every interface is clean and at 0 K; the search lets the outer 3 to 4 Å of each crystal mix, which for a reactive metal can take up most or all of the contact, as that may be only 11 Å thick", "the search is short and can miss the lowest arrangement, and the barriers have no image lowering or band bending", "the k-mesh is shifted to leave out the zone's centre, so states at a band's very edge aren't sampled; a negative barrier means that the Fermi level lies in the band, and its size is rough", "VASP supplied the band edges' small steps from the k-mesh to the true extrema, and the spin–orbit shift", "in choosing the cells, any more or less O than a stoichiometric face has was priced at whichever end of the semiconductor's range of chemical potentials favours it least", "the search could add or remove outer atoms, so the element that meets the contact needn't be the one that usually ends this face"], "caution": "Some of these results are doubtful; see the notes after them.", "electron_barrier_eV": 0.09, "hole_barrier_eV": 2.41, "hse06_band_gap_eV": 2.5, "interface_energy_J_per_m2": -1.28, "interface_energy_with_no_reservoir_J_per_m2": -0.68, "values_are": "means over the cells", "cells_without_a_result": 0, "barrier_standard_error_eV": 0.43, "barrier_standard_error_is": "from these cells' scatter", "chemical_potentials_against_the_elements_eV": {"Zn": -1.64, "O": -1.64, "W": -0.16, "N": -0.16}, "cells": [{"contact_face": "(0001)", "contact_strains_percent": [0.2, 0.2], "area_angstrom2": 63.6, "formula": "N45O63W37Zn63", "electron_barrier_eV": 0.52, "hole_barrier_eV": 1.97, "interface_energy_J_per_m2": -0.88, "rough_electron_barrier_at_the_opposite_face_eV": 2.24, "depth_of_the_deepest_atom_whose_bonding_differs_from_the_bulks_angstrom": 5.2, "k_mesh": [4, 4, 1], "largest_force_eV_per_angstrom": 0.068, "relaxation_settled": true, "thickest_mixed_layer_angstrom": 0.1, "contact_atoms": 82, "contact_atoms_over_3.6_angstrom_from_the_semiconductors": 55, "structure_from_the_learned_potential": {"lattice_angstrom": [[-1.619, 8.415, 0.0], [-6.478, -5.61, 0.0], [0.483, -0.942, 37.174]], "species": ["N", "N", "N", "N", "N", "N", "N", "N", "N", "W", "W", "W", "W", "W", "W", "W", "W", "W", "N", "N", "N", "N", "N", "N", "N", "N", "N", "Zn", "W", "Zn", "Zn", "Zn", "O", "O", "O", "O", "O", "O", "O", "Zn", "Zn", "Zn", "Zn", "O", "O", "O", "O", "O", "O", "O", "Zn", "Zn", "Zn", "Zn", "Zn", "Zn", "O", "O", "O", "O", "O", "O", "O", "Zn", "Zn", "Zn", "Zn", "Zn", "Zn", "Zn", "O", "O", "O", "O", "O", "O", "O", "Zn", "Zn", "Zn", "Zn", "Zn", "Zn", "Zn", "O", "O", "O", "O", "O", "O", "O", "Zn", "Zn", "Zn", "Zn", "Zn", "Zn", "Zn", "O", "O", "O", "O", "O", "O", "O", "Zn", "Zn", "Zn", "Zn", "Zn", "Zn", "Zn", "O", "O", "O", "O", "O", "O", "O", "Zn", "Zn", "Zn", "Zn", "Zn", "Zn", "Zn", "O", "O", "O", "O", "O", "O", "O", "Zn", "Zn", "Zn", "Zn", "Zn", "Zn", "Zn", "O", "O", "O", "O", "O", "O", "O", "Zn", "Zn", "Zn", "Zn", "Zn", "Zn", "Zn", "N", "N", "N", "N", "N", "N", "N", "N", "N", "W", "W", "W", "W", "W", "W", "W", "W", "W", "N", "N", "N", "N", "N", "N", "N", "N", "N", "W", "W", "W", "W", "W", "W", "W", "W", "W", "N", "N", "N", "N", "N", "N", "N", "N", "N", "W", "W", "W", "W", "W", "W", "W", "W", "W"], "cartesian_positions_angstrom": [[-5.939, -0.304, -16.068], [-5.398, -3.136, -16.069], [-1.642, 3.421, -16.067], [-3.254, -1.257, -16.064], [-2.161, 6.222, -16.063], [-1.088, 0.624, -16.062], [-3.781, 1.55, -16.019], [-6.491, 2.483, -16.019], [-4.328, 4.362, -16.02], [-6.482, -1.877, -14.663], [-1.626, -0.942, -14.633], [-4.865, 2.798, -14.546], [-4.314, -0.02, -14.554], [-2.7, 4.685, -14.554], [-5.961, -4.685, -14.554], [-3.79, -2.804, -14.542], [-2.156, 1.864, -14.542], [-7.028, 0.92, -14.543], [-3.217, -1.251, -13.392], [-2.18, 6.25, -13.393], [-1.099, 0.593, -13.392], [-5.466, -3.083, -13.377], [-5.947, -0.391, -13.376], [-1.557, 3.457, -13.374], [-4.322, 4.36, -13.324], [-3.782, 1.549, -13.323], [-6.487, 2.486, -13.323], [-1.632, -0.936, -11.738], [-6.505, -1.876, -11.571], [-4.183, 4.427, -11.31], [-3.796, 1.398, -11.311], [-6.615, 2.574, -11.301], [-6.944, -0.341, -10.83], [-1.132, 2.586, -10.821], [-4.952, -2.256, -10.83], [-4.864, 2.801, -10.652], [-3.51, 5.914, -10.537], [-1.769, 8.04, -10.538], [-2.863, 0.062, -10.531], [-3.427, -1.65, -9.529], [-1.753, 6.293, -9.513], [-1.356, 0.951, -9.506], [-4.861, 2.801, -8.4], [-3.129, 1.886, -8.241], [-6.522, 1.761, -8.245], [-4.939, 4.76, -8.242], [-1.628, 4.882, -8.068], [-4.687, -1.042, -8.071], [-6.663, -3.844, -8.068], [-1.619, -0.933, -8.045], [-6.292, -0.041, -7.549], [-4.995, -2.957, -7.544], [-1.686, 2.992, -7.546], [-7.985, 2.712, -7.411], [-3.386, 5.559, -7.414], [-3.221, 0.137, -7.416], [-4.895, -2.828, -5.535], [-6.443, -0.019, -5.538], [-3.232, 0.027, -5.457], [-4.859, 2.804, -5.531], [0.018, -0.021, -5.454], [-1.623, 2.848, -5.535], [-3.27, 5.605, -5.456], [-6.519, -3.741, -4.927], [-1.604, 4.709, -4.928], [-4.841, -0.969, -4.928], [-6.407, 1.858, -4.945], [-1.622, -0.935, -4.912], [-3.267, 1.934, -4.946], [-4.904, 4.617, -4.944], [-6.478, -3.74, -2.929], [-1.619, 4.675, -2.929], [-4.858, -0.935, -2.929], [-6.478, 1.87, -2.929], [-1.619, -0.935, -2.929], [-3.239, 1.87, -2.929], [-4.858, 4.675, -2.929], [-4.858, -2.805, -2.296], [-6.478, 0.0, -2.296], [-3.239, 0.0, -2.296], [-4.858, 2.805, -2.296], [0.0, 0.0, -2.296], [-1.619, 2.805, -2.296], [-3.239, 5.61, -2.296], [-4.858, -2.805, -0.316], [-6.478, 0.0, -0.316], [-3.239, 0.0, -0.316], [-4.858, 2.805, -0.316], [0.0, 0.0, -0.316], [-1.619, 2.805, -0.316], [-3.239, 5.61, -0.316], [-6.478, -3.74, 0.316], [-1.619, 4.675, 0.316], [-4.858, -0.935, 0.316], [-6.478, 1.87, 0.316], [-1.619, -0.935, 0.316], [-3.239, 1.87, 0.316], [-4.858, 4.675, 0.316], [-6.478, -3.74, 2.296], [-1.619, 4.675, 2.296], [-4.858, -0.935, 2.296], [-6.478, 1.87, 2.296], [-1.619, -0.935, 2.296], [-3.239, 1.87, 2.296], [-4.858, 4.675, 2.296], [-4.858, -2.805, 2.929], [-6.478, 0.0, 2.929], [-3.239, 0.0, 2.929], [-4.858, 2.805, 2.929], [0.0, 0.0, 2.929], [-1.619, 2.805, 2.929], [-3.239, 5.61, 2.929], [-4.86, -2.807, 4.91], [-6.479, 0.0, 4.913], [-3.238, -0.001, 4.91], [-4.856, 2.806, 4.91], [-0.0, 0.004, 4.91], [-1.623, 2.805, 4.91], [-3.242, 5.613, 4.91], [-6.482, -3.738, 5.537], [-1.625, 4.674, 5.532], [-4.857, -0.938, 5.532], [-6.478, 1.873, 5.531], [-1.618, -0.934, 5.536], [-3.24, 1.866, 5.536], [-4.86, 4.675, 5.535], [-6.476, 1.879, 7.51], [-1.632, 4.674, 7.512], [-4.854, -0.942, 7.511], [-4.86, 4.676, 7.516], [-1.608, -0.93, 7.515], [-6.489, -3.728, 7.517], [-3.244, 1.856, 7.516], [-6.48, 0.0, 8.108], [-4.853, 2.806, 8.143], [-3.247, 5.617, 8.144], [-1.637, 2.806, 8.147], [-3.235, -0.013, 8.146], [-6.472, -5.597, 8.144], [-4.863, -2.812, 8.147], [-6.483, -0.002, 10.079], [-4.843, 2.804, 10.121], [-3.254, 5.628, 10.122], [-4.868, -2.823, 10.125], [-6.445, -5.575, 10.124], [-3.232, -0.051, 10.126], [-1.672, 2.815, 10.128], [-6.462, 1.864, 10.738], [-1.632, 4.693, 10.739], [-4.878, -0.952, 10.745], [-4.859, 4.674, 10.798], [-3.264, 1.828, 10.81], [-1.581, -0.931, 10.809], [-6.502, -3.708, 10.81], [-1.652, 5.265, 12.719], [-5.42, -1.23, 12.718], [-6.007, 1.562, 12.722], [-2.751, -2.175, 12.737], [-4.915, -4.07, 12.74], [-3.806, 3.423, 12.742], [-0.635, -0.337, 12.754], [-3.277, 0.678, 12.758], [-1.079, 2.457, 12.761], [-4.905, 4.67, 13.938], [-3.813, -0.921, 13.945], [-6.522, -0.004, 13.945], [-2.193, 3.719, 13.948], [-7.085, 2.798, 13.949], [-2.755, 6.519, 13.951], [-5.961, -2.806, 13.951], [-4.377, 1.885, 13.959], [-1.666, 0.931, 13.973], [-5.435, -1.245, 15.414], [-1.668, 5.28, 15.416], [-5.998, 1.558, 15.418], [-2.753, -2.192, 15.426], [-4.902, -4.058, 15.428], [-3.83, 3.429, 15.432], [-0.593, -0.327, 15.436], [-3.294, 0.625, 15.44], [-1.12, 2.489, 15.44], [-2.75, 6.531, 16.836], [-4.911, 4.669, 16.849], [-2.213, 3.734, 16.849], [-7.071, 2.798, 16.848], [-4.379, 1.867, 16.853], [-1.674, 0.929, 16.853], [-6.53, -0.005, 16.839], [-3.83, -0.938, 16.847], [-5.984, -2.804, 16.833], [-0.6, -0.323, 18.275], [-2.756, -2.19, 18.274], [-1.676, 5.289, 18.274], [-4.918, -4.06, 18.275], [-3.84, 3.413, 18.284], [-1.136, 2.485, 18.275], [-5.993, 1.549, 18.282], [-3.301, 0.62, 18.283], [-5.456, -1.254, 18.273], [-2.762, 6.534, 19.694], [-4.919, 4.656, 19.713], [-2.232, 3.727, 19.713], [-7.076, 2.787, 19.712], [-4.383, 1.859, 19.74], [-1.692, 0.925, 19.717], [-6.536, -0.003, 19.712], [-3.84, -0.936, 19.712], [-6.001, -2.815, 19.692]]}, "structure_relaxed_in_r2scan": {"lattice_angstrom": [[-1.619, 8.415, 0.0], [-6.478, -5.61, 0.0], [0.487, -0.928, 37.112]], "species": ["N", "N", "N", "N", "N", "N", "N", "N", "N", "W", "W", "W", "W", "W", "W", "W", "W", "W", "N", "N", "N", "N", "N", "N", "N", "N", "N", "Zn", "W", "Zn", "Zn", "Zn", "O", "O", "O", "O", "O", "O", "O", "Zn", "Zn", "Zn", "Zn", "O", "O", "O", "O", "O", "O", "O", "Zn", "Zn", "Zn", "Zn", "Zn", "Zn", "O", "O", "O", "O", "O", "O", "O", "Zn", "Zn", "Zn", "Zn", "Zn", "Zn", "Zn", "O", "O", "O", "O", "O", "O", "O", "Zn", "Zn", "Zn", "Zn", "Zn", "Zn", "Zn", "O", "O", "O", "O", "O", "O", "O", "Zn", "Zn", "Zn", "Zn", "Zn", "Zn", "Zn", "O", "O", "O", "O", "O", "O", "O", "Zn", "Zn", "Zn", "Zn", "Zn", "Zn", "Zn", "O", "O", "O", "O", "O", "O", "O", "Zn", "Zn", "Zn", "Zn", "Zn", "Zn", "Zn", "O", "O", "O", "O", "O", "O", "O", "Zn", "Zn", "Zn", "Zn", "Zn", "Zn", "Zn", "O", "O", "O", "O", "O", "O", "O", "Zn", "Zn", "Zn", "Zn", "Zn", "Zn", "Zn", "N", "N", "N", "N", "N", "N", "N", "N", "N", "W", "W", "W", "W", "W", "W", "W", "W", "W", "N", "N", "N", "N", "N", "N", "N", "N", "N", "W", "W", "W", "W", "W", "W", "W", "W", "W", "N", "N", "N", "N", "N", "N", "N", "N", "N", "W", "W", "W", "W", "W", "W", "W", "W", "W"], "cartesian_positions_angstrom": [[-5.938, -0.305, -16.017], [-5.402, -3.138, -16.02], [-1.645, 3.42, -16.019], [-3.262, -1.257, -16.014], [-2.159, 6.217, -16.016], [-1.087, 0.626, -16.017], [-3.783, 1.551, -15.969], [-6.488, 2.482, -15.972], [-4.329, 4.362, -15.966], [-6.487, -1.876, -14.658], [-1.629, -0.94, -14.621], [-4.867, 2.799, -14.533], [-4.319, -0.016, -14.534], [-2.704, 4.683, -14.535], [-5.961, -4.683, -14.535], [-3.792, -2.802, -14.53], [-2.159, 1.865, -14.53], [-7.031, 0.921, -14.53], [-3.226, -1.251, -13.382], [-2.179, 6.247, -13.382], [-1.099, 0.599, -13.383], [-5.461, -3.087, -13.369], [-5.952, -0.38, -13.368], [-1.571, 3.451, -13.368], [-4.329, 4.368, -13.33], [-3.778, 1.55, -13.33], [-6.494, 2.482, -13.33], [-1.625, -0.94, -11.754], [-6.492, -1.879, -11.62], [-4.279, 4.452, -11.304], [-3.727, 1.467, -11.302], [-6.59, 2.484, -11.3], [-7.009, -0.37, -10.872], [-1.062, 2.528, -10.87], [-4.925, -2.186, -10.871], [-4.865, 2.8, -10.666], [-3.566, 5.93, -10.553], [-1.749, 7.972, -10.55], [-2.808, 0.104, -10.556], [-3.443, -1.568, -9.554], [-1.801, 6.219, -9.55], [-1.27, 0.938, -9.544], [-4.862, 2.808, -8.253], [-3.141, 1.895, -8.211], [-6.505, 1.771, -8.209], [-4.936, 4.751, -8.213], [-1.633, 4.872, -8.081], [-4.69, -1.03, -8.083], [-6.648, -3.846, -8.083], [-1.62, -0.932, -8.052], [-6.304, -0.039, -7.546], [-4.986, -2.941, -7.548], [-1.677, 2.977, -7.551], [-7.992, 2.701, -7.408], [-3.383, 5.568, -7.407], [-3.208, 0.139, -7.41], [-4.895, -2.829, -5.544], [-6.442, -0.02, -5.543], [-3.232, 0.029, -5.456], [-4.859, 2.805, -5.571], [0.021, -0.02, -5.456], [-1.626, 2.846, -5.544], [-3.271, 5.605, -5.455], [-6.519, -3.738, -4.917], [-1.603, 4.709, -4.918], [-4.84, -0.968, -4.918], [-6.405, 1.859, -4.936], [-1.621, -0.933, -4.898], [-3.269, 1.937, -4.935], [-4.904, 4.616, -4.935], [-6.478, -3.74, -2.929], [-1.619, 4.675, -2.929], [-4.858, -0.935, -2.929], [-6.478, 1.87, -2.929], [-1.619, -0.935, -2.929], [-3.239, 1.87, -2.929], [-4.858, 4.675, -2.929], [-4.858, -2.805, -2.296], [-6.478, 0.0, -2.296], [-3.239, 0.0, -2.296], [-4.858, 2.805, -2.296], [0.0, 0.0, -2.296], [-1.619, 2.805, -2.296], [-3.239, 5.61, -2.296], [-4.858, -2.805, -0.316], [-6.478, 0.0, -0.316], [-3.239, 0.0, -0.316], [-4.858, 2.805, -0.316], [0.0, 0.0, -0.316], [-1.619, 2.805, -0.316], [-3.239, 5.61, -0.316], [-6.478, -3.74, 0.316], [-1.619, 4.675, 0.316], [-4.858, -0.935, 0.316], [-6.478, 1.87, 0.316], [-1.619, -0.935, 0.316], [-3.239, 1.87, 0.316], [-4.858, 4.675, 0.316], [-6.478, -3.74, 2.296], [-1.619, 4.675, 2.296], [-4.858, -0.935, 2.296], [-6.478, 1.87, 2.296], [-1.619, -0.935, 2.296], [-3.239, 1.87, 2.296], [-4.858, 4.675, 2.296], [-4.858, -2.805, 2.929], [-6.478, 0.0, 2.929], [-3.239, 0.0, 2.929], [-4.858, 2.805, 2.929], [0.0, 0.0, 2.929], [-1.619, 2.805, 2.929], [-3.239, 5.61, 2.929], [-4.859, -2.808, 4.917], [-6.478, -0.0, 4.918], [-3.238, -0.003, 4.916], [-4.855, 2.806, 4.917], [0.001, 0.004, 4.916], [-1.624, 2.804, 4.916], [-3.242, 5.612, 4.917], [-6.481, -3.736, 5.533], [-1.624, 4.674, 5.528], [-4.857, -0.938, 5.528], [-6.476, 1.873, 5.526], [-1.616, -0.933, 5.532], [-3.24, 1.865, 5.534], [-4.859, 4.675, 5.535], [-6.473, 1.877, 7.514], [-1.631, 4.676, 7.516], [-4.857, -0.943, 7.516], [-4.859, 4.676, 7.526], [-1.605, -0.927, 7.521], [-6.492, -3.726, 7.522], [-3.243, 1.853, 7.523], [-6.48, 0.0, 8.107], [-4.852, 2.804, 8.139], [-3.243, 5.621, 8.14], [-1.639, 2.81, 8.141], [-3.236, -0.018, 8.141], [-6.466, -5.595, 8.138], [-4.865, -2.81, 8.141], [-6.483, -0.001, 10.086], [-4.832, 2.803, 10.127], [-3.253, 5.642, 10.127], [-4.872, -2.828, 10.129], [-6.426, -5.568, 10.124], [-3.233, -0.066, 10.128], [-1.679, 2.828, 10.129], [-6.443, 1.861, 10.747], [-1.636, 4.712, 10.75], [-4.89, -0.964, 10.753], [-4.854, 4.676, 10.765], [-3.255, 1.813, 10.791], [-1.565, -0.911, 10.796], [-6.515, -3.703, 10.793], [-1.663, 5.269, 12.73], [-5.427, -1.233, 12.728], [-6.009, 1.567, 12.73], [-2.758, -2.179, 12.744], [-4.916, -4.064, 12.743], [-3.819, 3.43, 12.745], [-0.637, -0.337, 12.75], [-3.287, 0.673, 12.755], [-1.091, 2.464, 12.758], [-4.911, 4.673, 13.934], [-3.82, -0.923, 13.933], [-6.526, -0.002, 13.93], [-2.201, 3.723, 13.935], [-7.087, 2.802, 13.933], [-2.758, 6.524, 13.942], [-5.97, -2.805, 13.94], [-4.38, 1.884, 13.943], [-1.671, 0.932, 13.953], [-5.436, -1.242, 15.368], [-1.668, 5.278, 15.373], [-6.001, 1.563, 15.369], [-2.756, -2.188, 15.388], [-4.91, -4.057, 15.384], [-3.83, 3.429, 15.387], [-0.601, -0.324, 15.39], [-3.293, 0.632, 15.393], [-1.12, 2.485, 15.394], [-2.756, 6.528, 16.806], [-4.913, 4.666, 16.819], [-2.214, 3.73, 16.816], [-7.075, 2.793, 16.816], [-4.378, 1.866, 16.819], [-1.676, 0.926, 16.822], [-6.53, -0.001, 16.809], [-3.832, -0.936, 16.818], [-5.989, -2.808, 16.806], [-0.6, -0.326, 18.241], [-2.761, -2.194, 18.25], [-1.678, 5.287, 18.243], [-4.918, -4.064, 18.24], [-3.84, 3.413, 18.251], [-1.139, 2.482, 18.24], [-5.991, 1.549, 18.247], [-3.303, 0.618, 18.251], [-5.456, -1.25, 18.239], [-2.76, 6.536, 19.66], [-4.919, 4.656, 19.682], [-2.232, 3.73, 19.679], [-7.076, 2.793, 19.676], [-4.377, 1.869, 19.703], [-1.688, 0.927, 19.679], [-6.53, 0.001, 19.678], [-3.842, -0.928, 19.68], [-5.996, -2.805, 19.648]]}}, {"contact_face": "(0001)", "contact_strains_percent": [-1.6, -1.6], "area_angstrom2": 27.3, "formula": "N16O30W14Zn28", "electron_barrier_eV": -0.34, "hole_barrier_eV": 2.84, "interface_energy_J_per_m2": -1.69, "rough_electron_barrier_at_the_opposite_face_eV": 0.2, "k_mesh": [6, 6, 1], "largest_force_eV_per_angstrom": 0.25, "relaxation_settled": true, "thickest_mixed_layer_angstrom": 0.0, "contact_atoms": 30, "contact_atoms_over_3.6_angstrom_from_the_semiconductors": 17, "structure_from_the_learned_potential": {"lattice_angstrom": [[0.0, 5.61, 0.0], [-4.858, -2.805, 0.0], [-1.628, -1.888, 37.044]], "species": ["W", "W", "W", "W", "N", "N", "N", "N", "W", "Zn", "O", "O", "O", "Zn", "Zn", "O", "O", "O", "Zn", "Zn", "Zn", "O", "O", "O", "Zn", "Zn", "Zn", "O", "O", "O", "Zn", "Zn", "Zn", "O", "O", "O", "Zn", "Zn", "Zn", "O", "O", "O", "Zn", "Zn", "Zn", "O", "O", "O", "Zn", "Zn", "Zn", "O", "O", "O", "Zn", "Zn", "Zn", "O", "O", "O", "Zn", "Zn", "Zn", "O", "O", "O", "Zn", "W", "N", "N", "N", "N", "W", "W", "W", "W", "N", "N", "N", "N", "W", "W", "W", "W", "N", "N", "N", "N"], "cartesian_positions_angstrom": [[0.001, 1.878, -14.936], [-0.015, 4.681, -14.784], [-2.427, 3.294, -14.772], [-2.422, 0.466, -14.772], [-4.081, -2.262, -13.551], [-4.092, 0.418, -13.551], [-1.548, 1.871, -13.548], [-1.62, -0.925, -13.493], [-0.006, 1.879, -12.278], [-1.618, -0.93, -11.4], [-3.476, -1.724, -10.954], [-0.0, 3.464, -10.945], [-1.374, 1.078, -10.947], [-3.234, 1.874, -10.344], [-4.846, -0.935, -9.636], [-3.238, 1.873, -8.368], [-1.62, 4.677, -8.212], [0.001, 1.872, -7.823], [-4.88, 2.68, -7.502], [-1.717, 2.888, -7.503], [-3.118, 0.046, -7.501], [-3.224, 0.021, -5.539], [0.008, -0.021, -5.539], [-1.643, 2.81, -5.54], [-0.0, 1.87, -4.94], [-1.62, 4.675, -4.892], [-3.239, 1.871, -4.877], [0.0, 1.87, -2.929], [-1.619, 4.675, -2.929], [-3.239, 1.87, -2.929], [-3.239, 0.0, -2.296], [0.0, 0.0, -2.296], [-1.619, 2.805, -2.296], [-3.239, 0.0, -0.316], [0.0, 0.0, -0.316], [-1.619, 2.805, -0.316], [0.0, 1.87, 0.316], [-1.619, 4.675, 0.316], [-3.239, 1.87, 0.316], [0.0, 1.87, 2.296], [-1.619, 4.675, 2.296], [-3.239, 1.87, 2.296], [-3.239, 0.0, 2.929], [0.0, 0.0, 2.929], [-1.619, 2.805, 2.929], [-3.24, -0.0, 4.917], [-0.001, -0.0, 4.924], [-1.62, 2.805, 4.912], [-0.004, 1.874, 5.519], [-1.624, 4.669, 5.519], [-3.234, 1.868, 5.518], [-3.222, 1.867, 7.517], [-1.631, 4.658, 7.517], [-0.009, 1.885, 7.518], [-0.002, -0.002, 8.05], [-3.24, -0.002, 8.112], [-1.621, 2.803, 8.146], [-4.861, 2.802, 10.026], [-3.242, -0.001, 10.116], [-1.622, 2.803, 10.198], [-1.6, -0.916, 10.68], [-4.853, -0.97, 10.679], [-3.273, 1.877, 10.682], [-4.413, -1.356, 12.604], [-1.487, -0.344, 12.609], [-3.823, 1.687, 12.61], [-3.246, -0.005, 13.309], [-0.005, 5.606, 13.694], [-0.767, 4.225, 15.101], [-3.279, 2.824, 15.1], [-0.808, 1.353, 15.1], [-3.237, -0.004, 15.22], [-1.622, 2.802, 16.279], [-4.052, -1.404, 16.432], [-1.62, -0.009, 16.426], [-4.043, 1.402, 16.434], [-3.226, 2.805, 17.848], [-0.814, 4.19, 17.857], [-3.242, -0.004, 17.891], [-0.82, 1.412, 17.854], [-4.045, 1.439, 19.329], [-1.649, 2.8, 19.29], [-4.049, -1.445, 19.329], [-1.604, -0.003, 19.276], [-3.25, 2.798, 20.831], [-0.815, 4.194, 20.742], [-3.251, -0.006, 20.743], [-0.815, 1.402, 20.745]]}, "structure_relaxed_in_r2scan": {"lattice_angstrom": [[0.0, 5.61, 0.0], [-4.858, -2.805, 0.0], [-1.609, -1.881, 37.044]], "species": ["W", "W", "W", "W", "N", "N", "N", "N", "W", "Zn", "O", "O", "O", "Zn", "Zn", "O", "O", "O", "Zn", "Zn", "Zn", "O", "O", "O", "Zn", "Zn", "Zn", "O", "O", "O", "Zn", "Zn", "Zn", "O", "O", "O", "Zn", "Zn", "Zn", "O", "O", "O", "Zn", "Zn", "Zn", "O", "O", "O", "Zn", "Zn", "Zn", "O", "O", "O", "Zn", "Zn", "Zn", "O", "O", "O", "Zn", "Zn", "Zn", "O", "O", "O", "Zn", "W", "N", "N", "N", "N", "W", "W", "W", "W", "N", "N", "N", "N", "W", "W", "W", "W", "N", "N", "N", "N"], "cartesian_positions_angstrom": [[0.006, 1.878, -14.941], [-0.006, 4.675, -14.778], [-2.43, 3.299, -14.759], [-2.411, 0.47, -14.764], [-4.074, -2.27, -13.541], [-4.075, 0.426, -13.547], [-1.555, 1.874, -13.54], [-1.612, -0.927, -13.489], [-0.005, 1.887, -12.29], [-1.623, -0.929, -11.434], [-3.471, -1.732, -10.944], [-0.002, 3.468, -10.944], [-1.389, 1.059, -10.938], [-3.236, 1.871, -10.358], [-4.858, -0.957, -9.654], [-3.24, 1.874, -8.368], [-1.62, 4.679, -8.181], [-0.001, 1.874, -7.834], [-4.874, 2.684, -7.504], [-1.719, 2.884, -7.508], [-3.126, 0.053, -7.508], [-3.226, 0.022, -5.536], [0.01, -0.02, -5.533], [-1.644, 2.809, -5.536], [-0.001, 1.872, -4.943], [-1.621, 4.677, -4.899], [-3.239, 1.872, -4.88], [0.0, 1.87, -2.929], [-1.619, 4.675, -2.929], [-3.239, 1.87, -2.929], [-3.239, 0.0, -2.296], [0.0, 0.0, -2.296], [-1.619, 2.805, -2.296], [-3.239, 0.0, -0.316], [0.0, 0.0, -0.316], [-1.619, 2.805, -0.316], [0.0, 1.87, 0.316], [-1.619, 4.675, 0.316], [-3.239, 1.87, 0.316], [0.0, 1.87, 2.296], [-1.619, 4.675, 2.296], [-3.239, 1.87, 2.296], [-3.239, 0.0, 2.929], [0.0, 0.0, 2.929], [-1.619, 2.805, 2.929], [-3.242, -0.002, 4.913], [-0.004, -0.002, 4.922], [-1.623, 2.803, 4.908], [-0.006, 1.874, 5.526], [-1.627, 4.667, 5.527], [-3.235, 1.867, 5.526], [-3.224, 1.864, 7.516], [-1.637, 4.654, 7.518], [-0.015, 1.884, 7.516], [-0.005, -0.004, 8.061], [-3.246, -0.004, 8.131], [-1.626, 2.8, 8.169], [-4.865, 2.8, 10.029], [-3.25, -0.004, 10.125], [-1.629, 2.799, 10.204], [-1.601, -0.916, 10.705], [-4.861, -0.976, 10.714], [-3.282, 1.876, 10.714], [-4.466, -1.327, 12.639], [-1.492, -0.379, 12.621], [-3.785, 1.712, 12.643], [-3.244, -0.008, 13.313], [-0.012, 5.603, 13.729], [-0.78, 4.231, 15.086], [-3.292, 2.831, 15.075], [-0.817, 1.342, 15.093], [-3.242, -0.004, 15.221], [-1.64, 2.797, 16.258], [-4.054, -1.4, 16.424], [-1.628, -0.008, 16.431], [-4.044, 1.402, 16.414], [-3.208, 2.803, 17.76], [-0.803, 4.184, 17.834], [-3.249, -0.002, 17.869], [-0.816, 1.416, 17.835], [-4.009, 1.48, 19.328], [-1.707, 2.809, 19.277], [-3.995, -1.493, 19.332], [-1.592, -0.015, 19.273], [-3.233, 2.8, 20.875], [-0.79, 4.189, 20.731], [-3.235, -0.002, 20.726], [-0.791, 1.414, 20.724]]}}], "notes_on_the_results": {"notes": ["at electron barriers under 0.37 eV the Fermi level is inside r²SCAN's own conduction band, whose electrons may hold the barrier up", "a negative interface energy may mean that the two crystals gain by reacting, or may come from where a free chemical potential was put in its range. The barrier is that of the arrangements found, and another search could give a different one", "the search could add or remove atoms at the chemical potentials given, as if from a reservoir, and the interface energy includes what that gained; had the two crystals been their only source, with pure elements left over, the same cells would give −0.68 J/m², or less if those elements reacted in turn"]}, "run_times": ["structure search with the learned potential PET-MAD, 6 runs (88 to 214 atoms): 359 to 826 s each on 16 vCPUs (AMD EPYC, Intel Xeon).", "r²SCAN relaxation in our DFT code, 2 runs (88 to 208 atoms): 339 to 487 s each on 16 vCPUs (Intel Xeon).", "r²SCAN single point in our DFT code (208 atoms): 2,511 s on 16 vCPUs (Intel Xeon).", "r²SCAN single point in our DFT code (88 atoms): 88 s on 16 vCPUs (Intel Xeon)."]}